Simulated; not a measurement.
{"formula": "Rb2KLaCl6", "space_group": "P2_1/c", "property": "orbital make-up of the electronic states", "method": {"name": "r²SCAN+rVV10, with Löwdin's projections of the states", "program": "our DFT code", "known_error": "In our tests on 61 crystals, our DFT code and VASP agreed within 0.05 eV on a centre and 1 point on a share nine times in ten, but another choice of orbitals often changes a share by 10 to 60% of itself, and typically moves a centre by 0.1 eV, or by 0.3 for an early metal's d and 0.7 for a metal's p."}, "notes": ["Our DFT code projects the states on free atoms' orbitals, made orthogonal by Löwdin's method, and our own script averages over energy, so counts and shares are approximate.", "A shell's centre is the mean energy of the middle 80% of its filled states, over all its element's atoms, and its marks are the means around their 10% and 90% points. Its count includes its share of the bonds, so a formally empty shell has one too.", "Energies are from the valence-band top, and states are counted down to −12 eV, or −17 for Rb 4p, K 3p, La 5d and Cl 3p. A shell may have gaps between its marks, so its centre is a mean and needn't be a level. Weight in a distant band can pull a mark far out, and the centre too.", "The shares of the highest filled and the lowest empty state are means over any states that are degenerate with them. Those within 0.3 eV can differ, since a flatter band nearby can outweigh that state.", "The rest of the states lies in shells that aren't named, such as most elements' outer s, or in no orbital, as between the atoms. Most metals' empty p shells aren't projected on, so their neighbours' counts and shares take in part of that weight.", "The d shell of La is wide enough to take in part of the neighbours' states, so its weight in the filled states can be too high.", "The f shell of La is empty in the free atom, so its count is mixed in from other states, and its weight in the filled states depends much on the projection.", "r²SCAN puts the empty f levels of La too low, so their share of the lowest empty states can be too high.", "These states are calculated without spin–orbit coupling, which would split Rb 4p.", "The remaining notes are on the crystal's structure and ground state.", "The gap of a halide in r²SCAN+rVV10 is typically 25 to 35% too narrow, by our tests."], "structure": {"cell": {"a": 7.554, "b": 8.161, "c": 13.017, "beta": 123.31}, "sites": [["Rb", "4e", 0.2147, 0.0786, 0.7457], ["K", "2a", 0, 0, 0], ["La", "2d", 0.5, 0, 0.5], ["Cl", "4e", 0.1465, 0.1813, 0.4466], ["Cl", "4e", 0.2587, 0.7133, 0.4332], ["Cl", "4e", 0.3834, 0.0483, 0.2594]], "relaxed_in": "r²SCAN+rVV10", "starting_structure": "a calculated one from the Alexandria database"}, "values": {"filled_shells": {"Rb 4p": {"electrons_per_atom": 6.0, "centre_eV": -8.09, "lower_mark_eV": -8.2, "upper_mark_eV": -8.0}, "K 3p": {"electrons_per_atom": 6.0, "centre_eV": -10.65, "lower_mark_eV": -10.8, "upper_mark_eV": -10.6}, "La 5d": {"electrons_per_atom": 1.6, "centre_eV": null, "lower_mark_eV": null, "upper_mark_eV": -0.8}, "La 4f": {"electrons_per_atom": 0.2, "centre_eV": -0.37, "lower_mark_eV": -0.7, "upper_mark_eV": -0.2}, "Cl 3p": {"electrons_per_atom": 5.6, "centre_eV": -0.61, "lower_mark_eV": -1.3, "upper_mark_eV": -0.1}}, "shares_within_0.3_eV_of_the_valence_band_top_percent": {"Cl 3p": 98, "La 4f": 1, "the rest": 1}, "shares_within_0.3_eV_of_the_conduction_band_bottom_percent": {"La 4f": 97, "Cl 3p": 1, "the rest": 1}, "shares_of_the_highest_filled_state_percent": {"Cl 3p": 99, "the rest": 1}, "shares_of_the_lowest_empty_state_percent": {"La 4f": 99, "the rest": 1}}, "ground_state": {"method": "r²SCAN+rVV10", "program": "our DFT code", "energy_above_hull_meV_per_atom": 45, "magnetic_order": "none"}, "notes_on_the_results": {"notes": ["Part of La 5d lies far down, among the s bands, which pull its lower mark down to −12.9 eV, and can pull its centre too, which comes out at −2.73 eV, so neither is given as a value.", "The highest energy at which Rb 4p holds most of the states is −8.02 eV, and the next band begins 6.45 eV above that. The highest energy at which K 3p holds most of the states is −10.62 eV, and the next band begins 2.45 eV above that."]}, "run_times": {"this_property": ["Our DFT code, r²SCAN+rVV10 single point with density of states (20 atoms, 36 k-points, 280-point k-mesh for the density of states): 76 s on 16 vCPUs (Intel Xeon)."]}}